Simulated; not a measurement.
{"formula": "Hf5NbZn4", "space_group": "P4/mmm", "property": "electric field gradients and quadrupole couplings", "method": {"name": "r²SCAN", "program": "dft", "known_error": "In our tests on 74 crystals, 83 quadrupole couplings of various elements lay typically 10% from the measured ones, and within 25% four times in five, though small ones can be far off."}, "notes": ["The gradients are for atoms at rest. Vzz is the tensor's principal value of largest size. A coupling is the size of eQVzz/h, for the isotope's tabulated quadrupole moment Q (Stone, IAEA, INDC(NDS)-0833, 2021). A site's number counts its element's sites in the structure's order.", "Spin–orbit coupling is left out, which can move the gradients at and beside Hf. In our tests it moved some heavy elements' by next to nothing, and Bi's in Bi₂Se₃ by over half."], "values": {"sites": {"Hf1": {"Vzz_1e21_V_per_m2": -0.61, "asymmetry": 0.0, "isotope": "177Hf", "quadrupole_coupling_size_MHz": 49.3, "highest_NQR_line_MHz": 10.6}, "Hf2": {"Vzz_1e21_V_per_m2": 0.75, "asymmetry": 0.0, "isotope": "177Hf", "quadrupole_coupling_size_MHz": 60.7, "highest_NQR_line_MHz": 13.0}, "Hf3": {"Vzz_1e21_V_per_m2": 1.31, "asymmetry": 0.0, "isotope": "177Hf", "quadrupole_coupling_size_MHz": 107, "highest_NQR_line_MHz": 22.9}, "Nb": {"Vzz_1e21_V_per_m2": 7.99, "asymmetry": 0.0, "Vzz_axis": "along c", "isotope": "93Nb", "quadrupole_coupling_size_MHz": 61.8, "highest_NQR_line_MHz": 10.3}, "Zn1": {"Vzz_1e21_V_per_m2": -0.16, "asymmetry": 0.0, "isotope": "67Zn", "quadrupole_coupling_size_MHz": 0.476, "highest_NQR_line_MHz": 0.143}, "Zn2": {"Vzz_1e21_V_per_m2": -0.26, "asymmetry": 0.0, "isotope": "67Zn", "quadrupole_coupling_size_MHz": 0.758, "highest_NQR_line_MHz": 0.227}}}, "structure": {"cell": {"a": 3.317, "c": 16.573}, "sites": [["Hf", "1a", 0, 0, 0], ["Hf", "2g", 0, 0, 0.1959], ["Hf", "2g", 0, 0, 0.3952], ["Nb", "1d", 0.5, 0.5, 0.5], ["Zn", "2h", 0.5, 0.5, 0.0974], ["Zn", "2h", 0.5, 0.5, 0.2941]], "relaxed_in": "r²SCAN", "starting_structure": "a calculated one from the Alexandria database"}, "ground_state": {"method": "r²SCAN", "program": "dft", "energy_above_hull_meV_per_atom": 34, "magnetic_order": "none"}, "notes_on_the_results": {"notes": ["By Löwdin's projections, Nb's d orbitals hold 4.51 electrons, and dxy + dx²−y² − (dxz + dyz)/2 − dz² is −0.07, with z along the axis of Vzz. These counts move charge from anions to cations, so they compare only between sites with like neighbours, and to about 0.03 electron. A positive imbalance makes Vzz more positive, but uneven p orbitals, which aren't counted, often outweigh it.", "At Hf1, Hf2, Hf3, Zn1 and Zn2, a coarser mesh of k-points may change the gradient by up to a quarter, or by 0.04 × 10²¹ V/m² where it is small."]}, "run_times": {"this_property": ["r²SCAN single point with electric field gradients (10 atoms, 2,166 k-points): 30 s on 16 vCPUs (AMD EPYC).", "r²SCAN single point with electric field gradients (10 atoms, 1,024 k-points): 50 s on 4 vCPUs (AMD EPYC).", "r²SCAN single point (10 atoms, 484 k-points): 36 s on 4 vCPUs (AMD EPYC).", "Together these used 14 vCPU-minutes."]}}